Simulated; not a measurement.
{"formula": "Rb2TcClF5", "space_group": "I4mm", "property": "orbital make-up of the electronic states", "method": {"name": "r²SCAN, with Löwdin's projections of the states", "program": "our DFT code", "known_error": "In our tests on 61 crystals, our DFT code and VASP agreed within 0.05 eV on a centre and 1 point on a share nine times in ten, but another choice of orbitals often changes a share by 10 to 60% of itself, and typically moves a centre by 0.1 eV, or by 0.3 for an early metal's d and 0.7 for a metal's p."}, "notes": ["Our DFT code projects the states on free atoms' orbitals, made orthogonal by Löwdin's method, and our own script averages over energy, so counts and shares are approximate.", "A shell's centre is the mean energy of the middle 80% of its filled states, over all its element's atoms, and its marks are the means around their 10% and 90% points. Its count includes its share of the bonds, so a formally empty shell has one too.", "What a shell has below the lowest energy that is counted, as in the 2s bands of N, O and F, is left out, so its count can be short.", "Energies are from the valence-band top, and states are counted down to −12 eV, or −17 for Rb 4p. A shell may have gaps between its marks, so its centre is a mean and needn't be a level. Weight in a distant band can pull a mark far out, and the centre too.", "The shares of the highest filled and the lowest empty state are means over any states that are degenerate with them. Those within 0.3 eV can differ, since a flatter band nearby can outweigh that state.", "The rest of the states lies in shells that aren't named, such as most elements' outer s, or in no orbital, as between the atoms. Most metals' empty p shells aren't projected on, so their neighbours' counts and shares take in part of that weight.", "These states are calculated without spin–orbit coupling, which would split Rb 4p.", "The remaining notes are on the crystal's structure and ground state.", "r²SCAN can choose the wrong magnetic order, or give one to a crystal that really has none."], "caution": "The crystal's structure or ground state is in some doubt; see the notes after the results.", "structure": {"cell": {"a": 6.525, "c": 8.378}, "sites": [["Rb", "4b", 0, 0.5, 0], ["Tc", "2a", 0, 0, 0.243], ["Cl", "2a", 0, 0, 0.9627], ["F", "2a", 0, 0, 0.474], ["F", "8c", 0.2106, 0.2106, 0.2453]], "relaxed_in": "r²SCAN", "starting_structure": "a calculated one from the Alexandria database"}, "values": {"filled_shells": {"Rb 4p": {"electrons_per_atom": 6.0, "centre_eV": -9.26, "lower_mark_eV": -9.4, "upper_mark_eV": -9.2}, "Tc 4d": {"electrons_per_atom": 4.6, "centre_eV": -3.17, "lower_mark_eV": -5.8, "upper_mark_eV": -0.1}, "Cl 3p": {"electrons_per_atom": 5.5, "centre_eV": -2.2, "lower_mark_eV": -4.1, "upper_mark_eV": -1.4}, "F 2p": {"electrons_per_atom": 5.6, "centre_eV": -3.92, "lower_mark_eV": -5.5, "upper_mark_eV": -2.6}}, "shares_within_0.3_eV_of_the_valence_band_top_percent": {"Tc 4d": 61, "F 2p": 27, "Cl 3p": 9, "the rest": 2}, "shares_within_0.3_eV_of_the_conduction_band_bottom_percent": {"Tc 4d": 80, "F 2p": 15, "Cl 3p": 3, "the rest": 2}, "shares_of_the_highest_filled_state_percent": {"Tc 4d": 65, "F 2p": 34, "the rest": 1}, "shares_of_the_lowest_empty_state_percent": {"Tc 4d": 80, "F 2p": 14, "Cl 3p": 4, "the rest": 2}}, "ground_state": {"method": "r²SCAN", "program": "our DFT code", "energy_above_hull_meV_per_atom": 40, "magnetic_order": "antiferromagnetic"}, "notes_on_the_results": {"notes": ["The highest energy at which Rb 4p holds most of the states is −9.13 eV, and the next band begins 3.05 eV above that.", "The remaining notes are on the crystal's structure and ground state.", "Without a U, the gap in r²SCAN of a compound with moments on an open d shell can be several times too narrow."]}, "run_times": {"this_property": ["Our DFT code, r²SCAN single point with density of states (18 atoms, 48 k-points, 567-point k-mesh for the density of states, spin-polarised): 43 s on 16 vCPUs (Intel Xeon)."]}}